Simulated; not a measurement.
{"formula": "ScFe4Al", "space_group": "F-43m", "property": "surface energy and work function", "of": {"face": "(1 0 0)", "terminations": ["half a plane of Fe, with Al at 0.86 Å beneath it as cut", "half a plane of Fe, with Sc at 0.86 Å beneath it as cut"]}, "method": {"name": "r²SCAN on a slab", "program": "dft", "known_error": "In our r²SCAN tests on four faces of Fe and Ni, work functions were 0.25 to 1.0 eV too low, and Fe's mean surface energy matched measurement; other magnets' are untested."}, "notes": ["The slab was started in the crystal's magnetic order, and no other was tried at the face.", "The surface stress is rough: in our test on one face of a metal, it went from 0.8 to 1.9 N/m with the mesh and the thickness.", "The moments are sizes, for each element's outermost atoms, however deep those lie. Each is within a sphere whose radius is about 0.4 of its atom's shortest bond, so a change in that bond at the face changes the value by that alone.", "The cut leaves half of one plane on each side, and a face that ends in a whole plane can have very different values.", "The cut breaks 20.9 Fe–Al (2.86 Å), 20.9 Sc–Fe (2.86 Å), 16.8 Fe–Fe (2.44 Å) and 8.4 Sc–Al (2.99 Å) bonds per nm², for the two new faces together.", "The slab's two sides differ, so its energy and stress are their means, and any pair of numbers is in the order of the terminations.", "The slab is bare and stoichiometric. A learned potential (PET-OMat) chose its cut and starting positions, from which r²SCAN relaxed it, with its middle held. A reconstruction may have been missed, and no other thickness was tried.", "The remaining notes are on the crystal's structure and ground state.", "r²SCAN puts the magnetic metals Cr, Fe and Co too low in energy beside many of their compounds, so one that has been made can seem unstable, most of all where that element is among its competing phases.", "r²SCAN can give a metal moments that are too large, or that the real one lacks, and can choose the wrong order."], "values": {"mean_surface_energy_J_per_m2": 2.01, "work_function_eV": [4.06, 3.67], "mean_tensile_surface_stress_averaged_over_directions_N_per_m": 0.8, "outer_atoms_move_out_from_slab_middle_A": [{"Fe": -0.12}, {"Fe": -0.11}], "moment_within_spheres_of_topmost_atoms_μB": [{"Fe": 2.83, "Sc": 0.48}, {"Fe": 2.86, "Sc": 0.46}], "their_moment_within_spheres_in_the_crystal_μB": [{"Fe": 2.46, "Sc": 0.46}, {"Fe": 2.46, "Sc": 0.46}]}, "structure": {"cell": {"a": 6.909}, "sites": [["Sc", "4a", 0, 0, 0], ["Fe", "16e", 0.6251, 0.6251, 0.6251], ["Al", "4c", 0.25, 0.25, 0.25]], "relaxed_in": "r²SCAN", "starting_structure": "a calculated one from the Alexandria database", "slab": {"atoms": 36, "thickness_A": 10.4, "surface_cell": {"a": 4.89, "b": 9.77, "gamma": 90.0}}}, "ground_state": {"method": "r²SCAN", "program": "dft", "energy_above_hull_meV_per_atom": 68, "magnetic_order": "ferromagnetic"}, "notes_on_the_results": {"notes": ["Another cut of this face gives 2.06 J/m², as the mean of its two sides.", "Another cut of this face gives 2.12 J/m²."]}, "run_times": {"this_property": ["The learned potential PET-OMat, first guess at the structure, which DFT may not use (6 atoms): 11 s on 4 vCPUs (AMD EPYC).", "The learned potential PET-OMat, screening and relaxations of candidate slabs, 4 runs (at most 96 atoms): from 26 s (1 face) to 3.3 min (7 faces) on 16 vCPUs, summing to 4.7 min.", "r²SCAN relaxation in a fixed cell, 7 runs (spin-polarised, cell with vacuum): from 34 s (18 atoms, 64 k-points, 4 steps) to 6.1 min (60 atoms, 24 k-points, 5 steps) on 16 vCPUs (Intel Xeon), summing to 24 min.", "r²SCAN single point, 12 runs (spin-polarised): from 51 s (18 atoms, 144 k-points, cell with vacuum) to 8.4 min (60 atoms, 48 k-points, cell with vacuum) on 16 vCPUs (Intel Xeon), summing to 35 min.", "r²SCAN single point, 2 runs (6 atoms, spin-polarised): 3.8 min (2,448 k-points) and 4.2 min (2,736 k-points) on 4 vCPUs (Intel Xeon).", "Together these used 17 vCPU-hours.", "These runs were for 7 cuts of its faces together."]}}